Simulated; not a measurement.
{"formula": "TiBe", "space_group": "Pm-3m", "property": "electron–phonon coupling and superconductivity", "method": {"name": "Harmonic phonons and their coupling to the electrons by linear response in r²SCAN, without spin–orbit coupling, and then the isotropic Eliashberg equations, with an assumed μ* of 0.13, the conventional value (arXiv:cond-mat/9604124), which we take at the phonons' root mean square energy", "program": "dft", "known_error": "In our tests on 39 superconductors it gave 0.3 to 5.5 times the measured transition temperature, and typically 1.3 times, on 20 its λ was typically 1.5 times the value inferred from experiment, and a few metals that hardly superconduct, or don't, got transitions of up to 12 K."}, "notes": ["The mesh of phonons stands for a supercell 12 Å wide. The electrons' smearing of 0.4 eV, with which the phonons were calculated, can hide a weak charge-density wave. For the sums over the Fermi surface, the phonons and their coupling were interpolated onto a much denser mesh.", "With an eighth of the points on the mesh for the Fermi surface, λ comes out within 1%. The full mesh's density of states is within 3% of the converged one. The phonons' own mesh wasn't refined. At q = (0.5, 0, 0) and q = (0.5, 0.5, 0) in the reciprocal axes of the cell that is given, where a distortion would double the primitive cell, the phonons are merely interpolated, so an instability there could be missed.", "A transition temperature of zero means that none was found down to 0.1 K."], "values": {"electron_phonon_coupling_lambda": 0.11, "lambda_by_the_element_that_moves": {"Ti": 0.08, "Be": 0.03}, "three_lowest_branches_share_of_lambda_percent": 81, "most_strongly_coupled_share_of_the_zone_that_gives_half_of_lambda_percent": 20, "superconducting_temperature_K": 0.0, "superconducting_temperature_at_other_mu_star_K": {"0.10": 0, "0.16": 0}, "superconducting_temperature_anisotropic_K": 0.0, "sommerfeld_coefficient_with_phonon_enhancement_mJ_per_K2_per_mol_of_formula_units": 1.3, "states_of_both_spins_at_fermi_level_per_eV_per_atom": 0.24, "plasma_energy_eV": 2.5, "root_mean_square_fermi_speed_1e6_m_per_s": 0.35, "coupling_weighted_logarithmic_mean_phonon_energy_meV": 24, "coupling_weighted_root_mean_square_phonon_energy_meV": 33, "lambda_times_mean_square_phonon_energy_meV2": 120, "phonon_energy_below_which_half_of_lambda_lies_meV": 22, "highest_phonon_energy_meV": 68}, "structure": {"cell": {"a": 2.928}, "sites": [["Ti", "1a", 0, 0, 0], ["Be", "1b", 0.5, 0.5, 0.5]], "relaxed_in": "r²SCAN", "starting_structure": "a calculated one from the Materials Project"}, "ground_state": {"method": "r²SCAN", "program": "dft", "energy_above_hull_meV_per_atom": 27, "magnetic_order": "none"}, "run_times": {"this_property": ["r²SCAN single point (2 atoms, 500 k-points): 4 s on 4 vCPUs (Intel Xeon 6975P-C).", "r²SCAN relaxation, 2 runs (2 atoms, 2 steps): 5 s (3,456 k-points) and 7 s (8,788 k-points) on 4 vCPUs (Intel Xeon).", "r²SCAN DFPT electron–phonon coupling with its ground state, Boltzmann resistivity and Eliashberg equations (2 atoms, 1,458 k-points, 54-point q-mesh, 27,648-point fine k- and q-mesh): 97 s on 16 vCPUs (AMD EPYC).", "Together these used 27 vCPU-minutes."]}}